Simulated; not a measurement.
{"material": "amorphous SiO₂/largely crystalline HfO₂ with an oxide layer of 50% Ba and 50% Mg", "family": "dipole layers between amorphous silica and largely crystalline hafnia", "design": {"dopant": "Ba", "codopant": "Mg", "share": 50}, "added_cations_1e14_per_cm2": {"Ba": 3.63, "Mg": 3.63}, "method": "Learned potentials made this structure. NEP89 quenched the two films, and PET-MAD relaxed them, and then, with every mass set to 25 u, melted the middle of the stack at 5000 K, held it at 3200 K for 4.5 ps, cooled it to 1400 K in 9 ps and then to 100 K, and relaxed it. r²SCAN at 500 eV (PAW, Γ point, dipole correction) then relaxed it for up to 12 steps, towards 0.12 eV/Å. Atoms tagged 0 stayed where the potentials put them, and those tagged 2 moved as one body. The undoped stacks' and crystalline oxides' values were calculated beforehand in the DFT code, with the same PAW files. A threshold shift is the vacuum step of a blank, which is the same stack with a layer of HfO₂, less this stack's.", "check_against_measurements": "This method missed its check: for six elements, differences between mean shifts were 0.32 V off, where 0.25 was allowed and predicting no change gives 0.44. That supports a large change's direction, and not its size. The other quantities are unchecked. No measured shift was compared for Ba.", "limits": "There is no silicon channel, gate metal or fixed charge, and the layer was put at the interface by hand. The potentials have no explicit long-range electrostatics. PET-MAD's energies favour large dipoles more than r²SCAN's do, so it probably exaggerates differences between layers. The slab's free faces can set its gap. The melt's height is fixed by an assumed volume for each oxide, which the added thickness mostly repeats.", "note": "This is one small glass. Its step scatters from glass to glass by 0.6 to 1.2 V, depending on the layer, so only the mean of many is a prediction. A state's shares are as the DFT code divides it among the atoms, and another division would give other shares.", "zero_of_the_shifts": "The blank only adds HfO₂ to HfO₂, which should shift nothing, yet its vacuum step lies 0.26 ± 0.05 V from that of the stack with no layer, for an unknown cause. So the zero of these shifts is unsure by about that much, and those from the blank were mostly more negative than the measured ones.", "threshold_shift_of_all_cells_V": {"mean": -0.983, "standard_error": 0.074, "cells": 128, "mean_from_the_stack_with_no_layer": -0.718}, "r2SCAN": {"vacuum_step_hafnia_less_silica_eV": -0.598, "slab_gap_eV": 4.045, "highest_filled_state_shares": {"O": 0.94, "Si": 0.0, "Hf": 0.05, "Mg": 0.01, "Ba": 0.0}, "lowest_empty_state_shares": {"O": 0.55, "Si": 0.03, "Hf": 0.32, "Mg": 0.02, "Ba": 0.07}, "threshold_shift_V": -1.104, "largest_force_left_eV_per_angstrom": 0.083, "dopants": {"Ba": {"effective_coordination_number": 5.96, "oxygen_bond_angstrom": 2.701, "share_of_its_oxygens_on_Si": 0.68, "share_of_its_oxygens_on_Hf": 0.55}, "Mg": {"effective_coordination_number": 4.17, "oxygen_bond_angstrom": 1.965, "share_of_its_oxygens_on_Si": 0.5, "share_of_its_oxygens_on_Hf": 0.69}}, "Si_O_Si_bridges": 40, "oxygens_on_one_Si": 16, "O_O_bonds": 0}, "structure_from_the_learned_potentials": {"cell_angstrom": [10.5, 10.5, 29.0], "elements": "O O O O O Si Si Si Si O Si Si O O O O O O O O Si Si O O Si Si O O O O Si O O Si Si O O Si O O Si Si Si Si O Si O O O O O O Si Si O O O Si O O O O O Si O O O O O Si O O Hf O Hf Hf Hf Hf O O O O O O O O O O O Hf O O O O O O O O O O O O O O Hf Hf Hf O O O O O Hf Hf Hf O O O O O Hf Hf Hf Hf Hf Hf O Hf O Hf Hf O O O O O Hf Hf O O Hf O O O Mg O Ba O Ba O Mg Ba O O O O Ba Mg O Mg", "tags": "0110100111100100111001010110001111000011111110111000011100000000001110012211112111212112212221211212122112122121212112121221222211221111212221121111111111111111", "positions_angstrom": [[1.5, 6.109, 8.692], [0.823, 0.574, 11.712], [5.77, 5.96, 16.865], [9.453, 1.032, 5.365], [5.36, 7.765, 11.699], [4.208, 8.184, 6.37], [9.647, 2.476, 6.16], [1.288, 8.385, 16.383], [6.317, 7.464, 16.434], [3.658, 9.342, 10.523], [7.824, 4.976, 9.528], [3.072, 6.487, 8.558], [7.533, 4.379, 8.061], [7.476, 3.895, 10.769], [8.498, 3.562, 5.746], [2.8, 2.696, 7.684], [2.348, 1.653, 9.981], [7.394, 3.552, 13.435], [2.738, 7.784, 12.409], [9.347, 2.106, 7.723], [7.524, 4.675, 6.475], [6.51, 3.858, 12.157], [7.769, 8.031, 7.804], [5.282, 4.514, 19.093], [6.704, 9.218, 7.834], [0.001, 6.652, 9.04], [6.864, 6.237, 9.928], [3.265, 4.152, 5.6], [8.193, 6.123, 6.09], [9.105, 8.671, 5.564], [1.994, 1.667, 11.534], [3.24, 1.261, 12.545], [9.311, 0.732, 9.836], [4.89, 1.286, 12.569], [9.963, 10.041, 5.876], [0.976, 9.902, 5.357], [5.645, 8.907, 6.648], [2.952, 1.328, 8.549], [5.518, 0.469, 11.285], [1.74, 3.175, 12.065], [1.823, 7.106, 13.569], [6.546, 6.636, 11.489], [9.65, 0.68, 11.419], [3.789, 7.862, 11.184], [1.976, 8.03, 14.922], [2.338, 2.895, 6.127], [9.038, 9.824, 11.978], [3.599, 6.699, 10.089], [0.023, 7.64, 10.253], [3.351, 7.867, 7.723], [0.69, 3.065, 5.995], [9.98, 10.101, 7.498], [4.397, 5.188, 6.238], [4.914, 10.217, 9.961], [5.968, 9.203, 9.292], [6.23, 2.708, 16.094], [5.934, 4.643, 6.035], [2.359, 10.478, 5.972], [3.961, 5.355, 7.806], [3.424, 9.337, 5.55], [2.252, 0.192, 7.604], [2.692, 1.472, 5.377], [4.458, 0.77, 8.812], [8.807, 7.499, 6.697], [10.143, 7.243, 7.56], [4.354, 6.725, 5.623], [0.77, 9.859, 16.634], [9.274, 1.946, 12.289], [5.147, 2.906, 12.244], [9.003, 0.622, 8.28], [7.481, 0.161, 7.85], [7.915, 7.075, 12.196], [4.087, 4.992, 23.214], [5.237, 3.242, 23.639], [10.467, 6.257, 18.508], [2.95, 3.723, 13.723], [5.177, 3.998, 17.126], [9.303, 7.098, 14.995], [10.487, 3.251, 23.643], [1.222, 1.961, 17.878], [8.534, 6.472, 18.31], [9.665, 4.484, 19.38], [2.795, 3.249, 23.59], [1.503, 6.675, 19.893], [5.557, 4.993, 21.825], [0.58, 4.578, 17.278], [2.345, 8.035, 17.559], [5.556, 8.494, 21.823], [10.483, 10.25, 23.638], [9.747, 3.015, 17.916], [8.041, 10.249, 23.588], [8.083, 8.498, 21.631], [5.558, 1.496, 21.82], [3.9, 3.94, 15.459], [2.792, 10.246, 23.586], [1.472, 10.324, 19.891], [0.222, 7.016, 13.259], [2.836, 1.501, 21.631], [2.338, 5.568, 13.705], [2.834, 8.5, 21.626], [7.073, 3.116, 20.051], [5.234, 10.245, 23.636], [5.232, 6.743, 23.638], [5.843, 5.337, 12.196], [7.883, 8.339, 19.35], [1.422, 10.251, 22.113], [2.856, 8.623, 19.502], [8.085, 4.997, 21.633], [10.483, 6.747, 23.639], [6.835, 6.737, 20.074], [8.04, 6.751, 23.589], [4.094, 7.093, 19.272], [6.675, 3.245, 22.113], [3.508, 5.163, 19.658], [1.425, 3.251, 22.115], [3.85, 10.281, 18.983], [9.271, 8.961, 14.524], [8.087, 1.5, 21.632], [6.986, 10.106, 19.907], [8.044, 3.248, 23.59], [7.947, 3.609, 15.422], [4.085, 8.494, 23.211], [9.335, 8.498, 23.216], [2.178, 3.455, 16.791], [6.671, 6.745, 22.114], [9.338, 4.997, 23.217], [2.79, 6.75, 23.582], [4.09, 1.495, 23.214], [3.807, 2.408, 17.744], [7.595, 4.937, 19.42], [6.673, 10.246, 22.113], [0.306, 8.5, 21.826], [7.32, 7.226, 15.201], [3.177, 5.088, 17.62], [9.241, 1.245, 18.621], [9.364, 2.411, 15.949], [9.338, 1.5, 23.218], [2.669, 1.493, 19.326], [0.308, 1.504, 21.827], [2.836, 4.995, 21.629], [1.42, 6.749, 22.11], [2.307, 3.397, 19.907], [1.641, 2.919, 14.893], [0.306, 4.999, 21.825], [3.912, 6.906, 17.172], [9.844, 8.484, 19.001], [9.888, 4.379, 12.316], [4.927, 8.206, 16.038], [0.079, 0.638, 14.494], [0.124, 7.211, 16.553], [7.754, 1.353, 19.774], [6.969, 9.321, 13.445], [7.9, 4.007, 17.503], [6.97, 8.492, 17.525], [9.128, 5.098, 14.775], [5.404, 0.762, 13.952], [5.395, 0.223, 16.899], [9.638, 8.031, 11.852], [9.423, 5.394, 9.521], [0.017, 10.274, 18.458]]}, "structure_after_r2SCAN": {"cell_angstrom": [10.5, 10.5, 29.0], "elements": "O O O O O Si Si Si Si O Si Si O O O O O O O O Si Si O O Si Si O O O O Si O O Si Si O O Si O O Si Si Si Si O Si O O O O O O Si Si O O O Si O O O O O Si O O O O O Si O O Hf O Hf Hf Hf Hf O O O O O O O O O O O Hf O O O O O O O O O O O O O O Hf Hf Hf O O O O O Hf Hf Hf O O O O O Hf Hf Hf Hf Hf Hf O Hf O Hf Hf O O O O O Hf Hf O O Hf O O O Mg O Ba O Ba O Mg Ba O O O O Ba Mg O Mg", "tags": "0110100111100100111001010110001111000011111110111000011100000000001110012211112111212112212221211212122112122121212112121221222211221111212221121111111111111111", "positions_angstrom": [[1.5, 6.109, 8.692], [0.867, 0.536, 11.692], [5.996, 5.851, 16.79], [9.453, 1.032, 5.365], [5.408, 7.754, 11.68], [4.208, 8.184, 6.37], [9.647, 2.476, 6.16], [1.526, 8.286, 16.342], [6.542, 7.342, 16.357], [3.698, 9.346, 10.515], [7.835, 4.972, 9.524], [3.072, 6.487, 8.558], [7.533, 4.379, 8.061], [7.497, 3.879, 10.749], [8.498, 3.562, 5.746], [2.8, 2.696, 7.684], [2.32, 1.655, 9.956], [7.48, 3.553, 13.405], [2.787, 7.771, 12.355], [9.347, 2.106, 7.723], [7.524, 4.675, 6.475], [6.564, 3.847, 12.157], [7.769, 8.031, 7.804], [5.554, 4.385, 18.984], [6.704, 9.218, 7.834], [0.003, 6.659, 9.04], [6.858, 6.219, 9.905], [3.265, 4.152, 5.6], [8.193, 6.123, 6.09], [9.105, 8.671, 5.564], [2.038, 1.633, 11.522], [3.312, 1.178, 12.467], [9.312, 0.706, 9.838], [4.953, 1.235, 12.541], [9.963, 10.041, 5.876], [0.976, 9.902, 5.357], [5.645, 8.907, 6.648], [2.952, 1.328, 8.549], [5.6, 0.487, 11.232], [1.838, 3.144, 12.055], [1.948, 7.039, 13.526], [6.583, 6.618, 11.472], [9.688, 0.662, 11.422], [3.847, 7.861, 11.153], [2.16, 7.98, 14.854], [2.338, 2.895, 6.127], [9.078, 9.817, 12.009], [3.635, 6.691, 10.07], [0.035, 7.643, 10.251], [3.351, 7.867, 7.723], [0.69, 3.065, 5.995], [9.98, 10.101, 7.498], [4.397, 5.188, 6.238], [4.944, 10.221, 9.949], [5.977, 9.188, 9.283], [6.484, 2.568, 16.022], [5.934, 4.643, 6.035], [2.359, 10.478, 5.972], [3.961, 5.355, 7.806], [3.424, 9.337, 5.55], [2.252, 0.192, 7.604], [2.692, 1.472, 5.377], [4.458, 0.77, 8.812], [8.807, 7.499, 6.697], [10.143, 7.243, 7.56], [4.354, 6.725, 5.623], [1.009, 9.757, 16.598], [9.361, 1.952, 12.276], [5.184, 2.888, 12.289], [9.003, 0.622, 8.28], [7.481, 0.161, 7.85], [7.966, 7.051, 12.145], [4.412, 4.86, 23.12], [5.562, 3.11, 23.545], [10.747, 6.105, 18.437], [3.163, 3.683, 13.637], [5.414, 3.87, 17.019], [9.505, 6.997, 15.005], [10.812, 3.119, 23.549], [1.478, 1.861, 17.796], [8.817, 6.345, 18.195], [9.936, 4.345, 19.28], [3.12, 3.117, 23.496], [1.816, 6.527, 19.794], [5.883, 4.861, 21.731], [0.838, 4.461, 17.169], [2.619, 7.938, 17.478], [5.882, 8.362, 21.729], [10.809, 10.118, 23.544], [10.014, 2.887, 17.818], [8.367, 10.117, 23.495], [8.409, 8.366, 21.537], [5.883, 1.364, 21.726], [4.145, 3.885, 15.347], [3.118, 10.114, 23.492], [1.764, 10.195, 19.792], [0.346, 6.948, 13.236], [3.162, 1.369, 21.537], [2.506, 5.522, 13.659], [3.16, 8.368, 21.532], [7.364, 2.983, 19.943], [5.56, 10.113, 23.542], [5.557, 6.611, 23.544], [5.881, 5.319, 12.188], [8.164, 8.204, 19.264], [1.748, 10.119, 22.019], [3.167, 8.51, 19.417], [8.411, 4.865, 21.54], [10.808, 6.615, 23.545], [7.123, 6.608, 19.977], [8.366, 6.619, 23.495], [4.378, 6.977, 19.158], [7.001, 3.113, 22.019], [3.789, 5.054, 19.566], [1.751, 3.119, 22.021], [4.138, 10.175, 18.899], [9.45, 8.856, 14.52], [8.412, 1.368, 21.538], [7.282, 9.971, 19.808], [8.37, 3.116, 23.496], [8.193, 3.506, 15.358], [4.41, 8.362, 23.118], [9.66, 8.366, 23.123], [2.43, 3.338, 16.703], [6.997, 6.613, 22.02], [9.664, 4.865, 23.124], [3.116, 6.618, 23.488], [4.416, 1.363, 23.12], [4.066, 2.282, 17.636], [7.854, 4.808, 19.314], [6.999, 10.114, 22.019], [0.632, 8.368, 21.733], [7.52, 7.089, 15.112], [3.433, 4.96, 17.54], [9.512, 1.125, 18.52], [9.605, 2.294, 15.846], [9.664, 1.368, 23.124], [2.94, 1.376, 19.23], [0.634, 1.372, 21.733], [3.161, 4.863, 21.535], [1.746, 6.617, 22.016], [2.592, 3.27, 19.81], [1.919, 2.787, 14.819], [0.632, 4.867, 21.731], [4.152, 6.779, 17.07], [10.124, 8.342, 18.936], [9.99, 4.375, 12.241], [5.17, 8.106, 15.947], [0.313, 0.51, 14.458], [0.391, 7.095, 16.506], [8.036, 1.222, 19.683], [7.071, 9.233, 13.517], [8.173, 3.916, 17.389], [7.227, 8.362, 17.433], [9.361, 5.002, 14.7], [5.457, 0.674, 13.91], [5.641, 0.112, 16.834], [9.704, 8.023, 11.881], [9.428, 5.402, 9.5], [0.273, 10.14, 18.418]]}, "run_times": ["melt and quench of 2 cells with the learned potential PET-MAD, 64 runs (160 atoms): 2,010 to 4,848 s each on 4 vCPUs (AMD EPYC, Intel Xeon).", "r²SCAN relaxation, 128 runs (160 atoms): 110 to 1,041 s each on 16 vCPUs (AMD EPYC, Intel Xeon).", "HSE06 single point, 4 runs (160 atoms): 398 to 559 s each on 16 vCPUs (AMD EPYC)."]}